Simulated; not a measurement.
{"formula": "Nd3Si2S8Br", "space_group": "C2/c", "property": "barrier to an ion's migration", "of": {"ion": "Br", "charge": -1, "mechanism": "vacancy", "path": "the easiest"}, "method": {"name": "HSE06 in a supercell, on paths from nudged elastic bands in the learned potential PET-OMat", "program": "Our DFT code, with UPET 0.3.1 and ASE 3.30 for the paths", "known_error": "In our tests on 21 barriers of charged defects in insulators, nearly all of them vacancies, HSE06 missed the measured one by 0.16 eV on average and was too low in 17, where r²SCAN missed by 0.13 eV."}, "notes": ["The barrier is the least energy, above the lowest form of one isolated vacancy, at which the hops that were found join into an endless path. The energy to make the vacancy, its binding to other defects, and zero-point motion are left out.", "The potential's own figures and the size corrections come from structures that the learned potential PET-OMat relaxed and DFT didn't. The potential was trained on PBE, and has no notion of charge.", "Each energy has its own size correction, for the strain between the defect and its periodic copies, which the potential finds in a cell of 252 atoms. By a sum over point charges, the charge's interaction with its copies makes the barrier too high by about 0.6 eV divided by the static permittivity, which wasn't calculated.", "HSE06 samples the supercell's whole zone with one special k-point.", "The search follows a limited number of forms and hops, and can miss a lower path.", "Fixed settings of the search for hops, unless a run says otherwise: BFGS relaxes the defect's forms to 0.015 eV/Å or for 150 steps, whichever comes first. Each hop is first relaxed halfway along, in up to 5 of the roomiest ways past the atoms in between. Only hops that may bear on a barrier, and a few more, get a band, by one of those ways. Another way gets one only if its middle lies below that band's top, so a lower way can be missed. A band starts with 5 to 9 images between its ends, and has springs of 1 eV/Å² and the improved tangent. FIRE moves it to 0.3 eV/Å or for 25 steps, and then, with its top image climbing and looser limits for the others, to 0.04 eV/Å or for 80 steps. A band that passes a resting place is split there. A top image that hasn't settled is then moved on its own, by BFGS. A hop is given up if its ends relax to other places, if over 0.12 eV/Å is left on its top image, or if an atom jumps over 2.2 Å between images. In a larger cell BFGS relaxes each form and saddle to 0.01 eV/Å or for 110 steps, with a saddle kept from moving along its unstable mode, or along its band if none is found. It counts as lost there if its fastest atom's distance to one of its 4 nearest neighbours changes by over 0.3 Å. Any band still running 120 minutes into the search is stopped, and so is any relaxation at 180 minutes.", "Fixed settings of the denser bands in PET-OMat: up to 12 hops that still have no saddle, and may decide the easiest path or the barrier that was asked for, get such bands from two starts, and keep the lower. Those have 7 to 35 images between their ends, whatever number the run has set, and springs of 5 eV/Å². FIRE moves them whole for up to 250 steps, and only then do their top images climb, by BFGS. They are given up 220 minutes into the search, and in this potential the search's other two limits on time are 180 minutes longer than usual.", "Fixed settings of DFT's correction of a hop: it takes up to 10 quasi-Newton steps, which start from the potential's force constants and move no atom over 0.2 Å. They end once the next is predicted to change the energy by under 0.02 eV, or 0.06 after the last that is allowed, and that change is added. A saddle whose first forces reach 0.15 eV/Å (rms) is also tested by a step off it, if any step is left. HSE06 takes its own such steps after the semilocal functional's, from that one's geometry and force constants wherever it has settled the cell.", "The remaining notes are on the crystal's structure and ground state.", "Nd is calculated as trivalent, with its 4f electrons held in the core, so their moment and levels are left out. Its PAW file is pslibrary's, regenerated with an added f projector that was set by agreement with VASP.", "The gap in r²SCAN is usually too narrow, but the 4f levels that are left out, above all Pr's and Tb's, can really lie inside a wide gap, and make the real one narrower still."], "values": {"barrier_eV": 1.56, "path_crosses_the_crystal": "along c", "hops_calculated_in_DFT": [{"between": "two Br sites", "length_Å": 5.48, "direction": "along c", "saddle_above_the_lowest_form_eV": 1.56}], "neighbours_of_the_moving_ion": {"at_the_limiting_saddle": "1 Nd at 2.95 Å and 5 S at 3.08 to 3.48 Å", "nearest_other_atom_there": "Nd at 3.81 Å", "nearest_Nd_there_had_they_not_moved": "3.43 Å", "nearest_Nd_when_it_is_on_its_lattice_site": "3 at 3.06 to 3.38 Å"}, "size_correction_in_the_barrier_eV": -0.03, "by_the_learned_potential_alone": {"barrier_eV": 1.49, "energies_along_the_limiting_hop_without_size_correction_eV": [0.0, 0.13, 0.44, 0.95, 1.39, 1.52, 1.4, 0.82, 0.39, 0.13, 0.0], "limiting_hop_bows_by_Å": 0.4}}, "structure": {"cell": {"a": 15.751, "b": 7.724, "c": 10.954, "beta": 97.38}, "sites": [["Nd", "4e", 0, 0.1098, 0.25], ["Nd", "8f", 0.1959, 0.3782, 0.6844], ["Si", "8f", 0.1599, 0.0343, 0.0299], ["S", "8f", 0.0666, 0.1566, 0.5485], ["S", "8f", 0.1454, 0.2485, 0.1446], ["S", "8f", 0.1483, 0.0944, 0.8403], ["S", "8f", 0.2165, 0.4289, 0.4151], ["Br", "4e", 0, 0.5053, 0.25]], "relaxed_in": "r²SCAN", "starting_structure": "a measured one from the Crystallography Open Database"}, "ground_state": {"method": "r²SCAN", "program": "our DFT code", "energy_above_hull_meV_per_atom": 0, "magnetic_order_without_4f_moments": "none"}, "notes_on_the_results": {"notes": ["The supercell has 84 atoms and repeats every 11.0 Å, with the crystal's lattice held. The vacancy is made by removing Br⁻, against a uniform background charge, so no polaron goes with it. The lattice is r²SCAN's, and HSE06's own could give another barrier. The potential has no notion of charge, so its own energies may be those of another charge.", "For comparison, r²SCAN by our DFT code puts the limiting saddle 1.66 eV above the same form of the vacancy, with the same correction for the cell's size, where HSE06 has 1.56. r²SCAN's forces were already small for the vacancy, which it left as the potential had relaxed it.", "On the vacancy as the potential had relaxed it, HSE06 found forces of 0.08 eV/Å (rms), and took 1 step, which moved atoms by up to 0.04 Å. On the saddle as r²SCAN had relaxed it, HSE06 found forces of 0.06 eV/Å (rms), and took 1 step, which moved atoms by up to 0.04 Å.", "Of 2 candidate hops, the potential has a finished band for each. With no correction for the cell's size, it has the limiting hop's top at 1.52 eV. The lowest hop that this calculation left to the potential is one of 7.72 Å along b, with its top at 4.88 eV.", "In the supercell the potential has 1.52 eV for the saddle that limits its own easiest path, and on the same structures, with no atom moved, a second potential, MACE-MPA-0, has 1.59 eV."]}, "run_times": {"this_property": ["Our DFT code, HSE06 single point, 5 runs: from 2.3 min (28 atoms, 9 k-points) to 5.2 min (83 atoms, 1 k-point, charged cell) on 16 vCPUs, summing to 20 min.", "Our DFT code, r²SCAN single point, 4 runs: from 9 s (28 atoms, 9 k-points) to 38 s (83 atoms, 1 k-point, charged cell) on 4 vCPUs (AMD EPYC), summing to 1.8 min.", "The learned potential PET-OMat, relaxations and nudged elastic bands for a vacancy's hops, then single points of the smaller cell in MACE-MPA-0 (83 atoms, at least 2 paths, minima and saddles relaxed again with 251 atoms): 7.0 min on 16 vCPUs (AMD EPYC).", "The learned potential PET-OMat, finite-difference Hessian to precondition DFT's steps, 2 runs (83 atoms): 56 to 57 s each on 4 vCPUs (AMD EPYC).", "Together these used 7.4 vCPU-hours."]}}